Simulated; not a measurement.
{"formula": "SbP4O12", "space_group": "P2_1", "property": "electric field gradients and quadrupole couplings", "method": {"name": "r²SCAN", "program": "dft", "known_error": "In our tests on 74 crystals, none a known magnet or with a U, 83 quadrupole couplings lay typically 10% from the measured ones, but small ones can be far off, and in four salts with nearly degenerate d orbitals Fe's Mössbauer splittings were mostly 1.6 to 3 times too large."}, "notes": ["The gradients are for atoms at rest. Vzz is the tensor's principal value of largest size. A coupling is the size of eQVzz/h, for the isotope's tabulated quadrupole moment Q (Stone, IAEA, INDC(NDS)-0833, 2021). A site's number counts its element's sites in the structure's order.", "Spin–orbit coupling is left out, which can move the gradients at and beside Sb. In our tests it moved some heavy elements' by next to nothing, and Bi's in Bi₂Se₃ by over half.", "The gradients are those of the magnetic state, whose order, uneven filling of the orbitals or slight distortion can give a site a gradient or an asymmetry that the structure's symmetry forbids. Where it makes a site's atoms differ, the largest is given. An NQR line leaves out the hyperfine field of that order, which would split it.", "The remaining notes are on the crystal's structure and ground state.", "r²SCAN can choose the wrong magnetic order, or give one to a crystal that really has none."], "caution": "Some of these results are doubtful; see the notes after them.", "values": {"sites": {"Sb": {"Vzz_1e21_V_per_m2": -12.3, "asymmetry": 0.15, "Vzz_axis": "at 13° to its shortest bond (to O)", "isotope": "121Sb", "quadrupole_coupling_size_MHz": 162, "highest_NQR_line_MHz": 48.4}, "P1": {"Vzz_1e21_V_per_m2": -8.17, "asymmetry": 0.51}, "P2": {"Vzz_1e21_V_per_m2": -8.88, "asymmetry": 0.39}, "P3": {"Vzz_1e21_V_per_m2": -4.06, "asymmetry": 0.61}, "P4": {"Vzz_1e21_V_per_m2": -5.09, "asymmetry": 0.94}, "O1": {"Vzz_1e21_V_per_m2": 12.0, "asymmetry": 0.59, "isotope": "17O", "quadrupole_coupling_size_MHz": 7.45, "highest_NQR_line_MHz": 2.11}, "O2": {"Vzz_1e21_V_per_m2": 10.7, "asymmetry": 0.58, "isotope": "17O", "quadrupole_coupling_size_MHz": 6.65, "highest_NQR_line_MHz": 1.88}, "O3": {"Vzz_1e21_V_per_m2": 6.94, "asymmetry": 0.26, "isotope": "17O", "quadrupole_coupling_size_MHz": 4.3, "highest_NQR_line_MHz": 1.27}, "O4": {"Vzz_1e21_V_per_m2": 11.5, "asymmetry": 0.54, "isotope": "17O", "quadrupole_coupling_size_MHz": 7.14, "highest_NQR_line_MHz": 2.04}, "O5": {"Vzz_1e21_V_per_m2": 9.93, "asymmetry": 0.49, "isotope": "17O", "quadrupole_coupling_size_MHz": 6.14, "highest_NQR_line_MHz": 1.77}, "O6": {"Vzz_1e21_V_per_m2": 10.9, "asymmetry": 0.32, "isotope": "17O", "quadrupole_coupling_size_MHz": 6.77, "highest_NQR_line_MHz": 1.99}, "O7": {"Vzz_1e21_V_per_m2": 11.4, "asymmetry": 0.2, "isotope": "17O", "quadrupole_coupling_size_MHz": 7.07, "highest_NQR_line_MHz": 2.11}, "O8": {"Vzz_1e21_V_per_m2": 7.19, "asymmetry": 0.1, "isotope": "17O", "quadrupole_coupling_size_MHz": 4.45, "highest_NQR_line_MHz": 1.33}, "O9": {"Vzz_1e21_V_per_m2": 15.0, "asymmetry": 0.27, "isotope": "17O", "quadrupole_coupling_size_MHz": 9.27, "highest_NQR_line_MHz": 2.74}, "O10": {"Vzz_1e21_V_per_m2": 13.6, "asymmetry": 0.41, "isotope": "17O", "quadrupole_coupling_size_MHz": 8.42, "highest_NQR_line_MHz": 2.45}, "O11": {"Vzz_1e21_V_per_m2": 13.9, "asymmetry": 0.38, "isotope": "17O", "quadrupole_coupling_size_MHz": 8.62, "highest_NQR_line_MHz": 2.52}, "O12": {"Vzz_1e21_V_per_m2": 13.1, "asymmetry": 0.53, "isotope": "17O", "quadrupole_coupling_size_MHz": 8.14, "highest_NQR_line_MHz": 2.33}}}, "structure": {"cell": {"a": 5.343, "b": 13.606, "c": 7.105, "beta": 101.19}, "sites": [["Sb", "2a", 0.0142, 0.008, 0.0989], ["P", "2a", 0.2793, 0.5778, 0.3265], ["P", "2a", 0.4075, 0.9147, 0.492], ["P", "2a", 0.4781, 0.3603, 0.8824], ["P", "2a", 0.4822, 0.1454, 0.9807], ["O", "2a", 0.1133, 0.5064, 0.1873], ["O", "2a", 0.1432, 0.9482, 0.3892], ["O", "2a", 0.1656, 0.6663, 0.387], ["O", "2a", 0.2152, 0.3827, 0.9171], ["O", "2a", 0.2227, 0.1404, 1.0307], ["O", "2a", 0.3067, 0.5983, 0.8754], ["O", "2a", 0.3161, 0.931, 1.027], ["O", "2a", 0.435, 0.8626, 0.673], ["O", "2a", 0.4375, 0.7564, 0.0348], ["O", "2a", 0.4156, 0.5119, 0.5005], ["O", "2a", 0.4706, 0.351, 0.6619], ["O", "2a", 0.5241, 0.6019, 0.225]], "relaxed_in": "r²SCAN", "starting_structure": "a calculated one from the Materials Project"}, "ground_state": {"method": "r²SCAN", "program": "dft", "energy_above_hull_meV_per_atom": 73, "magnetic_order": "ferromagnetic", "kind_of_order_is_decided_in_this_method": false}, "notes_on_the_results": {"notes": ["By Löwdin's projections, Sb's p orbital along the axis of Vzz holds 0.57 electrons, and the two across it 0.51 each on average. These counts move charge from anions to cations, so they compare only between sites with like neighbours, and to about 0.03 electron. In our tests an imbalance of under 0.2 electron followed the gradient poorly.", "Where the asymmetry is near 1, Vzz's sign and axis say little.", "The remaining notes are on the crystal's structure and ground state.", "The crystal's relaxation moved far from the starting structure.", "Another structure of this formula, one from the Materials Project in space group C2/c, lies 31 meV per atom below the crystal.", "The magnetic order is undecided, since a rougher run with opposed spins, which are slight within the atomic spheres, ended near or below parallel spins and wasn't followed up.", "Where a spin is spread over several atoms, as here, the gap in r²SCAN was typically about half of HSE06's in our tests.", "By the formula's charges, its Sb has a partly filled s shell, so in the real crystal those ions may split into two valences, and have no moments. In our tests the lowest forms of BaBiO₃, SrBiO₃ and BiO₂ had two Bi sites and no moments."]}, "run_times": {"this_property": ["r²SCAN single point with electric field gradients (34 atoms, 80 k-points, spin-polarised): 2.5 min on 16 vCPUs (Intel Xeon).", "r²SCAN single point (34 atoms, 80 k-points, spin-polarised): 2.8 min on 16 vCPUs (Intel Xeon).", "Together these used 85 vCPU-minutes."]}}